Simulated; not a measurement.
{"material": "amorphous Hf₆₄Al₃₆ oxynitride with 21% N", "nominal_atomic_percent": {"Al": 13.6, "Hf": 24.18, "N": 13.07, "O": 49.16}, "how_its_cells_were_made": "The learned potential PET-MAD-S 1.6 cooled 6 melts of about 99 atoms (starting temperature 4100 to 4400 K) at 89 to 280 K/ps, with its pressure corrected to DFT's, to 45% of their starting temperature, and then to 300 K in a few ps. VASP, in r²SCAN+rVV10 without spin, then relaxed each glass's atoms and volume at 0 K. Springs kept the hot anions from pairing. So fast a quench leaves more disorder than a real glass has, and the composition may really crystallise or unmix.", "cell": "Number 6 of 6. One cell's values scatter about the glass's.", "atoms_in_the_cell": {"Al": 13, "Hf": 24, "N": 13, "O": 48}, "structure": {"method": "A learned potential's quench, last relaxed in r²SCAN+rVV10 by our DFT code.", "cubic_cell_side_angstrom": 10.506, "positions_angstrom": {"Al": [[6.72, 7.52, 0.87], [1.15, 3.56, 9.0], [7.67, 9.57, 9.46], [6.63, 6.59, 5.47], [2.56, 3.85, 1.4], [8.59, 8.62, 6.23], [5.15, 10.13, 0.75], [2.11, 0.43, 8.81], [2.58, 8.94, 10.48], [0.49, 1.69, 6.61], [6.44, 1.7, 9.84], [7.42, 4.58, 0.88], [3.73, 3.31, 9.46]], "Hf": [[0.18, 3.19, 3.13], [1.78, 6.27, 3.5], [5.02, 2.36, 2.18], [6.99, 8.95, 3.65], [7.55, 6.55, 8.29], [9.72, 8.81, 1.38], [5.18, 3.81, 6.88], [5.33, 5.46, 3.13], [9.07, 6.19, 3.45], [2.65, 6.17, 8.66], [3.01, 3.25, 4.6], [0.14, 5.64, 6.31], [0.01, 8.56, 8.68], [9.51, 0.27, 4.3], [8.77, 3.42, 8.77], [7.54, 0.83, 6.79], [1.72, 8.82, 5.88], [0.38, 5.8, 0.53], [3.85, 8.71, 3.23], [5.05, 8.93, 8.01], [8.19, 3.61, 5.0], [8.44, 1.42, 1.54], [4.21, 0.44, 5.51], [1.48, 0.61, 1.54]], "N": [[1.04, 10.0, 10.13], [9.88, 4.59, 4.52], [0.32, 10.07, 2.67], [1.37, 7.51, 7.51], [9.79, 7.5, 10.15], [1.15, 4.75, 2.17], [7.22, 5.24, 4.21], [3.36, 9.85, 1.42], [7.8, 10.04, 5.21], [6.87, 7.93, 9.62], [6.21, 1.09, 1.16], [8.79, 2.21, 3.45], [2.25, 4.57, 10.19]], "O": [[1.31, 4.78, 7.67], [6.8, 2.64, 6.25], [9.33, 1.56, 6.01], [5.75, 8.75, 1.72], [7.83, 1.56, 8.68], [7.81, 2.89, 0.2], [3.7, 2.34, 6.3], [6.4, 5.48, 6.92], [4.65, 4.52, 5.07], [0.01, 2.46, 8.13], [2.69, 10.16, 4.42], [1.43, 0.25, 7.18], [10.4, 2.03, 1.26], [8.14, 7.56, 4.78], [4.5, 1.84, 3.99], [2.74, 7.69, 4.61], [2.05, 7.26, 10.34], [3.91, 4.57, 8.17], [2.4, 2.16, 9.0], [9.22, 7.16, 7.23], [10.19, 4.29, 9.83], [6.2, 5.93, 1.27], [8.07, 7.71, 2.1], [0.26, 6.99, 4.76], [8.95, 4.47, 7.01], [2.08, 2.33, 2.62], [1.1, 2.3, 5.02], [3.66, 9.24, 6.6], [0.22, 7.17, 2.22], [5.67, 0.19, 6.93], [6.0, 10.33, 9.54], [3.59, 6.75, 2.52], [5.59, 7.32, 4.13], [8.96, 5.13, 1.65], [6.69, 7.95, 6.81], [8.63, 9.61, 7.92], [10.25, 9.39, 5.69], [7.58, 5.01, 9.55], [3.49, 9.82, 9.18], [4.3, 7.21, 8.49], [1.95, 4.95, 4.99], [6.37, 3.74, 2.2], [3.78, 4.15, 2.74], [8.67, 10.22, 0.22], [5.27, 9.89, 4.09], [8.31, 10.15, 2.68], [3.79, 2.7, 0.65], [5.35, 2.71, 8.92]]}}, "density": {"method": "The volume that VASP's r²SCAN+rVV10 gave after the learned potential's quench.", "known_error": "It was 4% from the measured density (root mean square) in 45 oxide glasses and dense films.", "g_per_cm3": 8.0}, "thermal_conductivity": {"method": "Calculated by the harmonic theory of Allen and Feldman, in r²SCAN+rVV10 without spin, by our plane-wave PAW DFT code. That relaxed the cell's atoms again at its volume, to 0.003 eV/Å, and found its force constants by perturbation theory, at 500 eV and Γ. They were interpolated to 4×4×4 wavevectors, with the long-ranged forces of the Born charges. A mode's diffusivity sums its couplings to the others by the heat flux, and we gave that sum's delta function a Gaussian's standard deviation of 1.3 meV, which is four spacings of the lower half of the modes. The modes have Bose–Einstein statistics, and the structure is frozen at every temperature. Anharmonicity, the long free paths of sound waves, any electrons' heat and a film's interfaces are left out.", "known_error": "It usually reads low, and it failed its check on films. For about 55 bulk oxide glasses at room temperature, it gave a median 0.8 of the measured value, and 0.65 to 1.1 for eight in ten. About a quarter of those were measured as diffusivities, which we multiplied by our own heat capacities. For 19 oxide and nitride films the median was 0.8 too, but that range was 0.5 to 1.6, and it predicted the changes between one laboratory's films no better than assuming none. In–Zn and In–Ga–Zn oxides read 0.45 to 0.75, and no oxide of Hf or Zr could be checked. Other temperatures are nearly unchecked, and the cold values can be much lower still, as Si₃N₄'s was at 100 K.", "at_300_k_w_per_m_k": 0.855, "along_x_y_and_z_at_300_k_w_per_m_k": [0.837, 0.873, 0.855], "by_temperature_w_per_m_k": {"100 K": 0.374, "150 K": 0.539, "200 K": 0.675, "250 K": 0.778, "300 K": 0.855, "400 K": 0.954, "500 K": 1.01, "600 K": 1.04}}, "dielectric_response": {"method": "Perturbation theory in r²SCAN+rVV10 by our DFT code, on a shifted 2×2×2 mesh, with the ions' part from the harmonic modes at Γ. One soft mode can dominate that part in a cell.", "known_error": "These weren't themselves checked against measurements. In 356 oxide cells both constants were a median 2% above those of a method in VASP, whose static constant erred by about 25% against measured oxides. That one was 1.6 to 1.8 times too high for five of nine films with much La or Zr, and only 0.4 to 0.6 of the four highest measured constants, those of Nb₂O₅, SrTa₂O₆, LaLuO₃ and a bismuth borate.", "electronic_dielectric_constant": 4.53, "static_dielectric_constant": 18.7, "mean_born_charges_e": {"Al": 2.92, "Hf": 4.81, "N": -2.91, "O": -2.41}}, "notes_on_the_results": {"remarks": ["1 of the 6 melts showed Bragg peaks at first, and ended amorphous only when cooled again, faster."]}, "run_times": ["r²SCAN+rVV10 relaxation, perturbation theory with a field and Allen–Feldman sums in our DFT code (98 atoms): 754 s on 16 vCPUs (AMD EPYC)."]}